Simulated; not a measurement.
{"formula": "Rb3Nb2AsSe11", "space_group": "Cc", "property": "relaxed structure and ground state", "method": {"name": "optB88-vdW", "program": "VASP 6.6.1", "in_general": "The crystal is relaxed with density functional theory in VASP, a plane-wave PAW code, using optB88-vdW, a nonlocal van der Waals functional, with spin. DFT starts from a learned potential's guess (PET-MAD or PET-OMat) where that lies near the starting structure, and from the starting structure too where the guess goes far. A few collinear magnetic orders are tried wherever a moment survives, and the relaxation keeps the starting symmetry unless such an order lowers it. All this is at 0 K, for perfectly ordered crystals, without zero-point energy, spin–orbit coupling or a Hubbard U. VASP gives the energies, forces and stresses, and our own optimiser moves the atoms and the cell, with the stress corrected for the finite cutoff."}, "values": {"volume_Å3_per_atom": 29.41, "density_g_per_cm3": 4.6, "formation_energy_eV_per_atom": -0.779, "band_gap_eV": 1.09, "least_direct_gap_eV": 1.16, "magnetic_order": "none"}, "structure": {"cell": {"a": 15.158, "b": 13.309, "c": 10.055, "beta": 99.62}, "sites": [["Rb", "4a", 0, 0.0697, 0], ["Rb", "4a", 0.1121, 0.42, 0.7568], ["Rb", "4a", 0.2474, 0.0757, 0.667], ["Nb", "4a", 0.1997, 0.2284, 0.2714], ["Nb", "4a", 0.3819, 0.2972, 0.0837], ["As", "4a", 0.4649, 0.1598, 0.8147], ["Se", "4a", 0.034, 0.1682, 0.6692], ["Se", "4a", 0.0873, 0.312, 0.0779], ["Se", "4a", 0.1181, 0.3438, 0.431], ["Se", "4a", 0.1284, 0.08, 0.3306], ["Se", "4a", 0.2045, 0.2058, 0.0104], ["Se", "4a", 0.2957, 0.4656, 0.0243], ["Se", "4a", 0.3052, 0.4055, 0.2509], ["Se", "4a", 0.3298, 0.2514, 0.4799], ["Se", "4a", 0.3686, 0.1607, 0.2885], ["Se", "4a", 0.3948, 0.323, 0.8248], ["Se", "4a", 0.3911, 0.1012, 0.0055]], "relaxed_in": "optB88-vdW", "starting_structure": "a measured one from the Crystallography Open Database", "before_relaxation": {"space_group": "Cc", "cell": {"a": 15.111, "b": 13.242, "c": 10.041, "beta": 99.77}, "sites": [["Rb", "4a", 0, 0.0679, 0], ["Rb", "4a", 0.1149, 0.4234, 0.7541], ["Rb", "4a", 0.2502, 0.0785, 0.6734], ["Nb", "4a", 0.2013, 0.2259, 0.2726], ["Nb", "4a", 0.3851, 0.2929, 0.0881], ["As", "4a", 0.4683, 0.157, 0.822], ["Se", "4a", 0.0344, 0.1689, 0.6731], ["Se", "4a", 0.0906, 0.3072, 0.0764], ["Se", "4a", 0.1208, 0.3407, 0.4305], ["Se", "4a", 0.131, 0.0796, 0.3308], ["Se", "4a", 0.2054, 0.2043, 0.0143], ["Se", "4a", 0.2986, 0.4602, 0.025], ["Se", "4a", 0.3064, 0.4039, 0.2467], ["Se", "4a", 0.3319, 0.2492, 0.4788], ["Se", "4a", 0.3697, 0.1599, 0.2932], ["Se", "4a", 0.3976, 0.3171, 0.8299], ["Se", "4a", 0.4001, 0.0993, 0.0108]]}}, "measured": ["Measured at an unlisted temperature: a = 15.111 Å, b = 13.242 Å, c = 10.041 Å and β = 99.77° (Do and Kanatzidis, Journal of Alloys and Compounds 381, 41, 2004; COD 1536471). The relaxed volume is 1.0% larger. In the measured cell, the relaxed fractional coordinates put every atom within 0.11 Å of its measured place. One Se atom's nearest Se in the measured crystal lies at 2.37 Å, and in the relaxed one those two lie 2.45 Å apart. Either the calculation or the measurement may be at fault, since published coordinates are often much less sure than the cell."], "notes_on_the_results": {"notes": ["Relaxed Rb₃Nb₂AsSe₁₁: space group Cc, 34 atoms in the primitive cell, 29.41 Å³ per atom, 4.60 g/cm³", "Neighbours: Rb1 has 11 Se at 3.43 to 4.12 Å [1 more Se at 4.47 Å]. Rb2 has 10 Se at 3.44 to 3.98 Å and 1 As at 3.99 Å [1 more Se at 4.21 Å]. Rb3 has 10 Se at 3.35 to 4.14 Å and 1 As at 3.56 Å [2 more Se at 4.54 to 4.63 Å]. Nb1 has 7 Se at 2.37 to 2.87 Å [distorted NbSe₇ pentagonal bipyramid]. Nb2 has 7 Se at 2.37 to 2.93 Å [distorted NbSe₇ pentagonal bipyramid]. As has 3 Se (1 at 2.42, 1 at 2.43 and 1 at 2.50 Å) and 2 Rb at 3.56 and 3.99 Å. Se1 and Se4 have 1 Nb at 2.37 Å and 4 Rb at 3.35 to 3.69 Å. Se2 has 1 Se at 2.45 Å, 1 Nb at 2.61 Å (Se–Se–Nb 63°) and 3 Rb (1 at 3.52, 1 at 3.61 and 1 at 3.98 Å). Se3 has 1 As at 2.42 Å, 1 Nb at 2.67 Å (As–Se–Nb 102°) and 2 Rb at 3.44 and 3.59 Å. Se5 has 1 Se at 2.45 Å, 2 Nb at 2.65 and 2.93 Å and 4 Rb at 3.58 to 4.07 Å. Se6 and Se8 have 1 Se at 2.40 to 2.43 Å, 1 Nb at 2.61 to 2.64 Å (Se–Se–Nb 63 to 64°) and 2 Rb at 3.37 to 3.58 Å. Se7 and Se9 have 1 Se at 2.40 to 2.43 Å, 2 Nb at 2.63 to 2.87 Å and 2 Rb at 3.55 to 3.91 Å. Se10 and Se11 have 1 As at 2.43 to 2.50 Å, 1 Nb at 2.67 to 2.74 Å (As–Se–Nb 89 to 92°) and 3 Rb at 3.74 to 4.14 Å. The shortest Nb–Nb distance is 3.71 Å.", "Formation energy: −0.779 eV per atom, from bcc Rb (space group Im-3m), bcc Nb (space group Im-3m), grey As (space group R-3m) and trigonal Se (space group P3_121).", "Magnetism: no moments survive from a start with parallel spins.", "Band gap (optB88-vdW): 1.09 eV, indirect, from Γ to a point near k = (0.88, 0.06, −0.53). The least direct gap is 1.16 eV, at a point near k = (0.71, 0, −0.57). Here k is in the reciprocal axes of the conventional cell."]}, "run_times": {"this_calculation": ["The learned potential PET-MAD, first guess at the structure, which DFT may not use (34 atoms): 11 s on 4 vCPUs (AMD EPYC).", "VASP, optB88-vdW single point, 2 runs (34 atoms): 4.5 min (9 k-points, spin-polarised, light settings) and 5.3 min (24 k-points) on 32 vCPUs (Intel Xeon).", "The learned potential PET-OMat, finite-difference Hessian to precondition DFT's relaxation (34 atoms): 18 s on 4 vCPUs (Intel Xeon).", "VASP, optB88-vdW relaxation (34 atoms, 9 k-points, 5 steps): 30 min on 32 vCPUs (AMD EPYC).", "VASP, optB88-vdW single point with band energies (34 atoms, 12 k-points, bands at 146 k-points): 38 min on 32 vCPUs (Intel Xeon).", "Together these used 42 vCPU-hours."]}}